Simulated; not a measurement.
{"formula": "AsTeS2", "space_group": "P1", "property": "surface energy and band edges", "of": {"face": "(0 0 1)", "terminations": ["half a plane of Te, with Te at 0.28 Å, S at 2.26 Å and S at 3.29 Å beneath it as cut", "half a plane of Te, with S at 2.02 Å and S at 3.06 Å beneath it as cut"]}, "method": {"name": "r²SCAN+rVV10 on a slab", "program": "dft"}, "notes": ["The cut leaves half of one plane on each side, and a face that ends in a whole plane can have very different values.", "The cut breaks 1.8 Te–S (2.41 Å) and 1.8 Te–Te (2.77 Å) bonds per nm², for the two new faces together.", "The slab's two sides differ, so its energy and stress are their means, and any pair of numbers is in the order of the terminations.", "The slab is bare and stoichiometric. A learned potential (PET-OMat) chose its cut and starting positions, from which r²SCAN+rVV10 relaxed it, with its middle held.", "The values leave out spin–orbit coupling.", "The remaining notes are on the crystal's structure and ground state.", "Without spin–orbit coupling, a narrow gap in r²SCAN+rVV10 of a compound of Sb, Te, Hg or Tl can be too wide as well as too narrow."], "caution": "Some of these results are doubtful; see the notes after them.", "structure": {"cell": {"a": 4.69, "b": 5.939, "c": 8.719, "alpha": 89.66, "beta": 103.19, "gamma": 80.17}, "sites": [["As", "1a", 0, 0, 0], ["As", "1a", 0.5466, 0.5729, 0.9032], ["Te", "1a", 0.1505, 0.0388, 0.4336], ["Te", "1a", 0.3268, 0.5675, 0.4662], ["S", "1a", 0.1591, 0.5255, 0.7042], ["S", "1a", 0.2487, 0.6364, 0.0786], ["S", "1a", 0.58, 0.9339, 0.8266], ["S", "1a", 0.7599, 0.0536, 0.1997]], "relaxed_in": "r²SCAN+rVV10", "starting_structure": "a calculated one from the Alexandria database", "slab": {"atoms": 48, "thickness_A": 25.4, "surface_cell": {"a": 6.91, "b": 8.17, "gamma": 76.4}}}, "values": {"mean_surface_energy_J_per_m2": null, "ionisation_energy_eV": null, "electron_affinity_eV": null}, "ground_state": {"method": "r²SCAN+rVV10", "program": "dft", "energy_above_hull_meV_per_atom": 63, "magnetic_order": "none"}, "notes_on_the_results": {"notes": ["More than 3.5 Å below the face, neighbouring atoms move 0.5 Å against each other as the slab relaxes, so it may no longer be a piece of this crystal. So its figures are unreliable, and none is given as a value.", "The remaining notes are on the crystal's structure and ground state.", "The crystal's relaxation moved far from the starting structure.", "Started from a learned potential's guess instead, DFT relaxes the crystal into another form, with space group P1 and 29.14 Å³ per atom, which is 13 meV per atom lower, and which the energy above the hull doesn't count."], "on_the_method": {"known_error": "None applies, since it gives no value."}}, "run_times": {"this_property": ["The learned potential PET-OMat, first guess at the structure, which DFT may not use (8 atoms): 16 s on 4 vCPUs (AMD EPYC).", "The learned potential PET-OMat, screening and relaxations of candidate slabs, 3 runs (at most 128 atoms): from 66 s (1 face) to 4.7 min (15 faces) on 16 vCPUs (AMD EPYC), summing to 7.1 min.", "r²SCAN+rVV10 single point, 25 runs: from 7 s (16 atoms, 3×3×3 k-mesh) to 4.0 min (80 atoms, 28 k-points, cell with vacuum) on 16 vCPUs (AMD EPYC), summing to 24 min.", "r²SCAN+rVV10 single point, 3 runs: from 13 s (8 atoms, 63 k-points) to 22 s (24 atoms, 6 k-points, cell with vacuum) on 4 vCPUs (AMD EPYC), summing to 52 s.", "r²SCAN+rVV10 relaxation in a fixed cell, 7 runs (cell with vacuum): from 24 s (32 atoms, 8 k-points, 4 steps) to 3.5 min (80 atoms, 6 k-points, 10 steps) on 16 vCPUs (AMD EPYC), summing to 10 min.", "r²SCAN+rVV10 single point with band energies, 3 runs (cell with vacuum): from 59 s (48 atoms, 9 k-points, bands at 20 k-points) to 4.0 min (80 atoms, 12 k-points, bands at 17 k-points) on 16 vCPUs (AMD EPYC), summing to 6.0 min.", "r²SCAN+rVV10 single point with band energies, 2 runs (8 atoms, bands at 1 k-point): 11 s (32 k-points) and 17 s (72 k-points) on 4 vCPUs (AMD EPYC).", "HSE06 single point with band energies (8 atoms, 72 k-points, bands at 4 k-points): 39 s on 16 vCPUs (AMD EPYC).", "HSE06 single point, 2 runs (cell with vacuum): 49 s (24 atoms, 6 k-points) and 2.5 min (48 atoms, 4 k-points) on 16 vCPUs.", "Together these used 14 vCPU-hours.", "These runs were for 5 cuts of its faces together."]}}